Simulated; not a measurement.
{"what": "The passage of one F atom through monolayer 1H-WS₂ with one S vacancy in the upper face.", "series": ["Non-metal atoms through monolayer 1H-WS₂ with one S vacancy in the upper face (the atom changes)", "F atoms through openings in monolayer 1H-WS₂ (the opening changes)", "F atoms through sheets with one chalcogen vacancy in the upper face (the sheet changes)"], "method": "Plane-wave PAW DFT in VASP 6.6.1, with Gaussian smearing of 0.01 eV, and a correction of the energy for the cell's dipole. Structures, and every value that names no other method, are from r²SCAN+rVV10 on Γ alone, at its own lattice constant. Structures, paths and vibrations are on quicker settings (450 eV, coarser grids and softer datasets), and the values under energies are single points at 500 eV. At each minimum and top the next lower total moment was tried too. So was the next higher, if the free guest and the empty sheet have that much, if moments were opposed, or if the gap for turning a spin was under 1.2 eV. Where a low-lying state had two or more unpaired electrons on separate atoms, one start with those opposed was tried as well. The values of HSE06+D3(BJ), rev-vdW-DF2, RPBE+D3(0) are single points at those structures, from r²SCAN+rVV10's lowest spin state and any of another total within 0.4 eV, and not their own minima or saddles. D3 is added by the library dftd3, with no three-body term. Each value under energies includes the change that r²SCAN+rVV10 gave on a shifted 2×2 k-mesh. The periodic cell is neutral, with one guest, and the sheet free-standing, with no substrate or field. Spin is collinear, with no spin–orbit coupling. Energies are static, with no zero-point or thermal terms, except where they say so.", "search": "The learned potential PET-MAD-S 1.6 proposed the structures: it dropped the atom on up to ten spots of each face (or of one, where they're alike) and put it at 16 random places in the sheet, all within 2.4 Å of the defect's middle, and relaxed 11 ways through, of which 2 had their minima relaxed in DFT. The minima and tops given here were then relaxed in r²SCAN+rVV10, with every atom free and the cell fixed, by our own optimiser. A hop's images were roughly relaxed across it, each with a spring to its proposed place, and its saddle was then converged with no spring. A saddle's order was tested only in the guest's own vibrations. The atom was also dropped into the widest channel in r²SCAN+rVV10 itself, and straight over the potential's best landing if that lay within the sheet and no other drop had reached it. The path is the lowest over all those hops, which may be joined through copies by symmetry. Hops that looked far lower than the highest weren't climbed. No path was tried on which the atom stays behind in place of one of the sheet's, or carries one away, so a lower route may exist.", "lab_check": "This kind missed its only measured barrier: r²SCAN+rVV10 gives 4.2 eV for H through flat graphene, four times the 1.0 eV that one lab infers for it (Sun et al., arXiv:1912.09220), perhaps of another process. H's binding to graphene is within 3% of a value inferred from its lifetime on graphite, and Si's bond in graphene's vacancy within 4% of its imaged length. Six of seven observed sites or moments are right. The exception is H on h-BN, which is seen on B in a thin film, and here rests unbonded. Nothing is checked for the chalcogenides, or for a barrier at a defect.", "known_errors": "The search can miss a lower path or minimum. Two random cases that were searched again, harder and from another seed, gave the same within 1 meV, which is too few to say how often. The cell's size is still untested for atoms. The other functionals are at the main one's lattice constant, so part of their spread is strain. In graphene and h-BN, RPBE gains about 0.8 eV for each Å by which the sheet's bonds lengthen in all, which can be most of a low barrier, and rev-vdW-DF2 a third of that. ", "definitions": "A minimum counts if the guest has pulled none of the sheet's atoms from its place and lies within 3.2 Å of the defect's axis, or else only where no other was found. A landing is the lowest such one that an atom dropped from that side relaxed into, which can lie within the sheet, or any lower one on the paths at over 2.1 Å from the middle on that side, if the way from there has the same top. A barrier is the path's top over that landing, so it leaves out the energy to get away again afterwards. The binding energy is the free atom's and the empty sheet's, less that of the deepest minimum that counts, which needn't lie on the path. A height is over the sheet's middle plane, as that lies about the atom.", "empty_sheet": {"cell": "W27S53", "lattice_constant_A": 3.175, "faces_are_alike": false, "widest_straight_channel_radius_to_the_nuclei_A": 1.76, "cell_moment_muB": 0, "gap_between_the_cells_levels_at_Γ_eV": {"r²SCAN+rVV10": 1.48, "HSE06+D3(BJ)": 1.93}, "about": "It was relaxed from the lowest form that an earlier search, in our DFT code, had found from starts near the plain cut. One whose atoms have hopped to other sites could be lower.", "largest_move_as_the_opening_relaxed_A": 0.13}, "free_atom_moment_muB": {"r²SCAN+rVV10": 1.0, "HSE06+D3(BJ)": 1.0, "rev-vdW-DF2": 1.0, "RPBE+D3(0)": 1.0}, "outcome": "In r²SCAN+rVV10 the top lies 2.0 eV over the free atom, so a landed atom leaves the sheet more easily than it passes, unless leaving has as high a barrier, which wasn't calculated.", "energies": {"barrier_from_above_eV": {"r²SCAN+rVV10": 6.16, "HSE06+D3(BJ)": 6.42, "rev-vdW-DF2": 5.81, "RPBE+D3(0)": 6.05}, "barrier_from_below_eV": {"r²SCAN+rVV10": 3.55, "HSE06+D3(BJ)": 3.95, "rev-vdW-DF2": 3.37, "RPBE+D3(0)": 3.8}, "binding_energy_eV": {"r²SCAN+rVV10": 4.16, "HSE06+D3(BJ)": 3.94, "rev-vdW-DF2": 4.19, "RPBE+D3(0)": 3.71}, "top_over_the_free_atom_eV": {"r²SCAN+rVV10": 2.01, "HSE06+D3(BJ)": 2.48, "rev-vdW-DF2": 1.62, "RPBE+D3(0)": 2.33}, "deepest_minimum_over_half_a_molecule_of_F₂_eV": {"r²SCAN+rVV10": -3.31, "HSE06+D3(BJ)": -3.18, "rev-vdW-DF2": -3.01, "RPBE+D3(0)": -2.74}, "top_over_half_a_molecule_of_F₂_eV": {"r²SCAN+rVV10": 2.85, "HSE06+D3(BJ)": 3.24, "rev-vdW-DF2": 2.8, "RPBE+D3(0)": 3.31}, "deepest_minimum_over_an_adatom_on_the_perfect_sheet_eV": {"r²SCAN+rVV10": -2.84, "HSE06+D3(BJ)": -2.9, "rev-vdW-DF2": -2.51, "RPBE+D3(0)": -2.31}, "top_over_an_adatom_on_the_perfect_sheet_eV": {"r²SCAN+rVV10": 3.32, "HSE06+D3(BJ)": 3.52, "rev-vdW-DF2": 3.3, "RPBE+D3(0)": 3.73}}, "agreement": {"barrier_from_above": "The 4 functionals span 0.61 eV (10% of r²SCAN+rVV10's value), and agree on the sign.", "binding_energy": "The 4 functionals span 0.48 eV (12% of r²SCAN+rVV10's value), and agree on the sign.", "top_over_the_free_atom": "The 4 functionals span 0.86 eV (43% of r²SCAN+rVV10's value), and agree on the sign."}, "the_guest's_vibrations_per_cm": {"about": "Harmonic, and negative where imaginary. The sheet is held still, so the top's lowest, which is taken as the one along the path, can be real. Those under about 100, or 200 for H, are within the noise.", "at_the_landing_from_above": [247, 325, 392], "at_the_top": [202, 342, 615]}, "what_zero_point_energy_would_add_to_the_barrier_eV": 0.0, "rates": {"about": "Passages a second of an atom at the upper landing, by harmonic transition-state theory with no tunnelling: the prefactor times exp(−barrier/kT). The prefactor has only the guest's own vibrations and zero-point energy, with the sheet held still and soft or imaginary modes taken as at least 50 cm⁻¹, so it's rough, by a factor of ten or more. It leaves out getting away on the far side, and the atom's leaving, pairing or etching the sheet by easier ways.", "at_25_C": {"log10_of_the_prefactor_per_s": 12.6, "log10_of_the_rate_per_s": {"r²SCAN+rVV10": -91.5, "HSE06+D3(BJ)": -95.9, "rev-vdW-DF2": -85.6, "RPBE+D3(0)": -89.7}, "spread_in_decades": 10.3}, "at_400_C": {"log10_of_the_prefactor_per_s": 12.6, "log10_of_the_rate_per_s": {"r²SCAN+rVV10": -33.5, "HSE06+D3(BJ)": -35.4, "rev-vdW-DF2": -30.9, "RPBE+D3(0)": -32.7}, "spread_in_decades": 4.6}}, "landing_from_above": {"height_A": 1.34, "nearest_neighbours_A": {"W": [2.15, 2.15]}, "moment_in_the_guest's_paw_sphere_muB": 0.05, "guest_bader_charge_e": -0.72, "largest_move_of_a_sheet_atom_A": 0.19, "cell_moment_muB": {"r²SCAN+rVV10": 1.0, "HSE06+D3(BJ)": 1.0, "rev-vdW-DF2": 1.0, "RPBE+D3(0)": 1.0}, "gap_between_the_cells_levels_at_Γ_eV": {"r²SCAN+rVV10": 0.92, "HSE06+D3(BJ)": 1.5}}, "landing_from_below": {"height_A": -2.98, "nearest_neighbours_A": {"S": [1.66]}, "moment_in_the_guest's_paw_sphere_muB": 0.01, "guest_bader_charge_e": -0.62, "largest_move_of_a_sheet_atom_A": 0.33, "cell_moment_muB": {"r²SCAN+rVV10": 1.0, "HSE06+D3(BJ)": 1.0, "rev-vdW-DF2": 1.0, "RPBE+D3(0)": 1.0}, "largest_opposed_moments_in_the_atoms'_spheres_muB": {"HSE06+D3(BJ)": [0.45, -0.12]}, "gap_between_the_cells_levels_at_Γ_eV": {"r²SCAN+rVV10": 0.52, "HSE06+D3(BJ)": 1.01}}, "top_of_the_path": {"height_A": -0.93, "nearest_neighbours_A": {"W": [1.95, 2.08]}, "moment_in_the_guest's_paw_sphere_muB": 0.07, "guest_bader_charge_e": -0.73, "largest_move_of_a_sheet_atom_A": 1.07, "sheet_bonds_opened": ["S–W from 2.38 to 3.86 Å"], "cell_moment_muB": {"r²SCAN+rVV10": 1.0, "HSE06+D3(BJ)": 1.0, "rev-vdW-DF2": 1.0, "RPBE+D3(0)": 1.0}, "gap_between_the_cells_levels_at_Γ_eV": {"r²SCAN+rVV10": 0.33, "HSE06+D3(BJ)": 0.55}, "energy_of_deforming_the_sheet_alone_eV": 4.76}, "path": {"about": "From above to below, in r²SCAN+rVV10 on the quicker settings and the coarser mesh. Energies count from the landing from above, and the images' include the smearing's entropy. Images are only roughly relaxed, on springs, and can lie a few per cent over a saddle. Of two humps in a hop that mirror each other only one was climbed.", "steps": [{"minimum_eV": 0.0, "height_A": 1.34, "nearest_neighbours_A": {"W": [2.15, 2.15]}}, {"hop": "climbed", "top_eV": 6.06, "images_height_A": [1.34, 1.27, 1.03, 0.72, 0.42, 0.07, -0.26, -0.64, -0.93, -1.35, -1.66, -1.91, -2.11, -2.38, -2.71, -2.97, -3.18, -2.99, -2.98, -2.98], "images_eV": [0.0, 0.34, 1.49, 3.08, 4.51, 5.33, 5.74, 5.97, 6.06, 5.92, 5.72, 5.35, 4.93, 4.61, 4.26, 3.57, 2.93, 2.96, 2.68, 2.62], "images_cell_moment_muB": [1.0, 1.0, 1.0, 1.0, 1.0, 1.0, 1.0, 1.0, 1.0, 1.0, 1.0, 1.0, 1.0, 1.0, 1.0, 1.0, 1.0, 1.0, 1.0, 1.0]}, {"minimum_eV": 2.62, "height_A": -2.98, "nearest_neighbours_A": {"S": [1.66]}}], "crosses_this_far_from_the_axis_A": 1.0, "higher_paths_tops_eV": [6.31]}, "structures": {"about": "Cartesian positions in Å, from r²SCAN+rVV10, of the guest and then of 24 of the sheet's atoms about its way.", "cell": [[14.286, 8.248, 0.0], [-14.286, 8.248, 0.0], [0.0, 0.0, 17.0]], "empty": ["W 3.14 -1.81 -0.03", "W 1.52 0.88 -0.08", "S 3.08 0.00 1.52", "S 3.16 0.02 -1.60", "W 4.74 0.92 0.00", "W -1.52 0.88 -0.08", "S 0.00 0.00 -1.69", "W -3.16 3.65 0.00", "S -1.54 2.66 1.52", "S -1.60 2.73 -1.60", "W 0.00 3.63 -0.03", "S 1.54 2.66 1.52", "S 1.60 2.73 -1.60", "S 0.00 5.46 1.55", "W 3.16 3.65 0.00", "W -3.14 -1.81 -0.03", "S -1.54 -2.66 1.52", "S -1.56 -2.75 -1.60", "W 0.00 -1.75 -0.08", "S 1.54 -2.66 1.52", "S 1.56 -2.75 -1.60", "W -4.74 0.92 0.00", "S -3.08 0.00 1.52", "S -3.16 0.02 -1.60"], "landing_from_above": ["F 0.00 0.33 1.34", "W 3.15 -1.82 -0.02", "W 1.56 0.93 0.00", "S 3.12 -0.01 1.56", "S 3.16 0.04 -1.55", "W 4.74 0.92 0.03", "W -1.56 0.93 0.00", "S 0.00 -0.01 -1.56", "W -3.17 3.67 0.01", "S -1.58 2.75 1.56", "S -1.60 2.74 -1.56", "W 0.00 3.66 -0.01", "S 1.58 2.75 1.56", "S 1.60 2.74 -1.56", "S 0.00 5.49 1.56", "W 3.17 3.67 0.02", "W -3.15 -1.82 -0.02", "S -1.54 -2.72 1.50", "S -1.63 -2.79 -1.65", "W 0.00 -1.92 -0.16", "S 1.54 -2.72 1.50", "S 1.63 -2.79 -1.64", "W -4.74 0.92 0.02", "S -3.12 -0.01 1.56", "S -3.16 0.04 -1.56"], "landing_from_below": ["F -0.02 0.02 -3.02", "W 3.15 -1.82 -0.03", "W 1.63 1.00 -0.11", "S 3.10 0.02 1.52", "S 3.21 0.00 -1.61", "W 4.76 0.92 -0.01", "W -1.59 0.92 -0.06", "S 0.02 -0.01 -1.36", "W -3.16 3.66 0.01", "S -1.54 2.70 1.54", "S -1.61 2.75 -1.60", "W 0.01 3.65 -0.04", "S 1.56 2.73 1.54", "S 1.62 2.81 -1.63", "S 0.00 5.47 1.55", "W 3.17 3.68 -0.01", "W -3.16 -1.83 -0.04", "S -1.58 -2.72 1.54", "S -1.62 -2.81 -1.63", "W -0.05 -1.91 -0.11", "S 1.53 -2.70 1.52", "S 1.61 -2.79 -1.61", "W -4.75 0.91 0.01", "S -3.10 -0.02 1.54", "S -3.19 0.02 -1.60"], "top_of_the_path": ["F -0.26 1.07 -1.04", "W 3.25 -1.91 -0.15", "W 1.69 0.62 -0.47", "S 3.06 -0.06 1.34", "S 3.45 -0.09 -1.79", "W 4.78 0.90 -0.06", "W -1.86 1.15 0.07", "S 0.62 -0.62 -2.31", "W -3.27 3.78 0.12", "S -1.64 2.87 1.65", "S -1.81 2.96 -1.54", "W -0.13 3.73 -0.04", "S 1.43 2.44 1.26", "S 1.56 2.79 -1.71", "S -0.01 5.48 1.58", "W 3.12 3.62 -0.07", "W -3.11 -1.72 -0.03", "S -1.40 -2.57 1.41", "S -1.58 -2.75 -1.65", "W 0.20 -1.90 -0.32", "S 1.62 -2.69 1.42", "S 1.75 -3.00 -1.71", "W -4.80 0.93 0.09", "S -3.19 0.02 1.65", "S -3.23 0.11 -1.56"]}, "run_times": ["r²SCAN+rVV10 relaxations of the perfect sheet's unit in VASP, at eight lattice constants (3 atoms): 508 s on 32 vCPUs (AMD EPYC).", "r²SCAN+rVV10 relaxation in VASP, with any trials of other spin states, 10 runs (80 to 81 atoms): 297 to 5,097 s each on 32 vCPUs (AMD EPYC, Intel Xeon).", "a search for resting places and paths, by the learned potential PET-MAD-S 1.6 (81 atoms): 1,212 s on 8 vCPUs (AMD EPYC).", "r²SCAN+rVV10 relaxation of one image across its path, in VASP, 45 runs (81 atoms): 1,100 to 10,415 s each on 16 vCPUs (AMD EPYC, Intel Xeon).", "r²SCAN+rVV10 search for a saddle in VASP, which didn't settle (81 atoms): 5,024 s on 32 vCPUs (AMD EPYC).", "r²SCAN+rVV10 search for a saddle in VASP, with the guest's vibrations and any trials of other spin states there, 2 runs (81 atoms): 3,264 to 5,608 s each on 32 vCPUs (AMD EPYC).", "single points in VASP, with any trials of other spin states, by r²SCAN+rVV10, rev-vdW-DF2, RPBE+D3(0), 4 runs (80 to 81 atoms): 2,289 to 18,064 s each on 16 vCPUs (AMD EPYC, Intel Xeon).", "single points in VASP, with any trials of other spin states, by r²SCAN+rVV10, HSE06+D3(BJ), 4 runs (80 to 81 atoms): 2,567 to 6,089 s each on 32 vCPUs (AMD EPYC, Intel Xeon).", "single points in VASP, with any trials of other spin states, by r²SCAN+rVV10 (80 atoms): 2,131 s on 16 vCPUs (AMD EPYC).", "the guest's vibrations by finite differences, in r²SCAN+rVV10, in VASP (81 atoms): 1,898 s on 16 vCPUs (Intel Xeon).", "single points in VASP, with any trials of other spin states, by r²SCAN+rVV10, rev-vdW-DF2, RPBE+D3(0), 2 runs (1 to 2 atoms): 341 to 877 s each on 8 vCPUs (AMD EPYC).", "single points in VASP, with any trials of other spin states, by r²SCAN+rVV10, HSE06+D3(BJ), 2 runs (1 to 2 atoms): 281 to 511 s each on 8 vCPUs (AMD EPYC).", "single points in VASP, with any trials of other spin states, by r²SCAN+rVV10 (1 atoms): 207 s on 8 vCPUs (AMD EPYC).", "r²SCAN+rVV10 relaxation in VASP, with any trials of other spin states (2 atoms): 161 s on 8 vCPUs (Intel Xeon)."]}